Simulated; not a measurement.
{"formula": "BaGa3Sn", "space_group": "I4mm", "property": "optical response and colour of a metal", "method": {"name": "r²SCAN", "program": "dft", "known_error": "In our tests on 21 metals, its reflectance near 633 nm missed the measured one by 4 percentage points in the median, but by 19 to 28 in copper, TiN and AuAl₂, and in an earlier test by 38 in VN."}, "notes": ["The spectrum is that of independent particles, without local fields or spin–orbit coupling. The free electrons' damping isn't calculated, but taken as 0.1 eV. The transitions between bands are smeared by 0.1 eV, and their lifetimes, which would smooth peaks and dips, are left out.", "A reflectance is a flat surface's at normal incidence, and the colour is that of its mirror reflection in daylight. They and ε are means over polarisations. The film is free-standing and has that mean ε, and the sunlight is AM1.5G. The sphere is far smaller than the wavelength, and a value for a range is a mean over photon energy.", "The lowest plasmon is taken as the first energy at which ε₁ rises through zero with an ε₂ under 2, or under 5 if that zero is sharp. The strongest peak of energy loss can lie far higher. Over 8 eV ε₁ often grazes zero, so the plasmon can be many eV wide, and another zero could have counted. Its energy hasn't been tested against measurement.", "The remaining notes are on the crystal's structure and ground state.", "r²SCAN puts grey tin, the reference for Sn, about 0.1 eV per atom too far below white tin, the metal (against the real difference in Mehl et al., arXiv:2010.07168). So a metal's formation energy can be about 0.1 eV too high for each Sn atom, as our fit to measured intermetallics also finds, with a wide scatter. That changes its energy above the hull only where elemental Sn is a competing phase."], "structure": {"cell": {"a": 4.837, "c": 10.661}, "sites": [["Ba", "2a", 0, 0, 0], ["Ga", "2a", 0, 0, 0.3638], ["Ga", "4b", 0, 0.5, 0.2594], ["Sn", "2a", 0, 0, 0.6224]], "relaxed_in": "r²SCAN", "starting_structure": "a calculated one from the Materials Project"}, "values": {"unscreened_plasma_energy_of_free_electrons_eV": 4.8, "least_unscreened_plasma_energy_over_polarisations_eV": 1.98, "polarisation_of_plasmon_and_onset": "across c", "lowest_plasmon_eV": 11.86, "interband_onset_eV": null, "reflectance_percent": {"450 nm": 63, "550 nm": 59, "633 nm": 58, "650 nm": 58}, "permittivity_at_633_nm": {"ε1": 2.5, "ε2": 28}, "interband_ε2": {"0.5 eV": 45, "0.75 eV": 42, "1 eV": 25, "1.25 eV": 27, "1.5 eV": 22, "2 eV": 28, "3 eV": 18, "5 eV": 5.1}, "colour_CIELAB": {"L*": 81, "a*": 1, "b*": -3, "C*": 3}, "sunlight_absorbed_by_an_opaque_piece_percent": 38, "daylight_through_a_10_nm_film_percent": 16, "width_of_hyperbolic_range_eV": 0.0, "absorption_of_a_small_sphere_in_water_um2_per_um3": {"400 to 700 nm": 11, "700 to 1350 nm": 4.3}, "mean_interband_ε2_from_800_to_2500_nm": 32}, "ground_state": {"method": "r²SCAN", "program": "dft", "energy_above_hull_meV_per_atom": 18, "magnetic_order": "none"}, "notes_on_the_results": {"notes": ["The free electrons' plasma energy is 4.80 eV (5.7 across c and 2.0 along c). The plasmon is given for light polarised across c, where the crystal conducts best. With the transitions between bands, the lowest plasmon lies at 11.86 eV, where that polarisation's ε₁ rises through zero and ε₂, with the free electrons' part, is 0.30.", "Up to 8 eV, the mean ε₂ of the transitions between bands has a local peak of 28 at 2.0 eV. For light polarised across c, the ε₂ of the transitions between bands is already over 1 at 0.3 eV, the lowest energy that is looked at, so no onset is given. A clear window, in which it stays under 1 just above the plasmon, is looked for only where the plasmon lies under 5 eV.", "At 633 nm, by axis, ε is −1.7 + 23i across c and 11 + 38i along c. Depending on the polarisation, it reflects 57% across c and 60% along c, a contrast of 3 points.", "The absorption of a small sphere of it in water has no strong, clear peak between 0.5 and 5 eV, but rises to 88 μm² per μm³ by 5 eV. The sphere's plasmon needs ε₁ near −3.5 and a small ε₂.", "From 0.3 eV, the lowest energy that is looked at, to 2.34 eV, ε₁ is negative for one polarisation and positive for another. But to count as hyperbolic it has to be larger in size than ε₂ in both, and no such range is 0.05 eV wide. Within that stretch it comes nearest at 0.96 eV, where ε is −33 + 38i across c and 26 + 12i along c."]}, "run_times": {"this_property": ["r²SCAN single point with independent-particle optics (5 atoms, 512 k-points, 74 bands, k·p interpolation between the k-points): 51 s on 4 vCPUs (AMD EPYC)."]}}